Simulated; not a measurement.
{"formula": "LiTlScCl5", "space_group": "C2/c", "property": "Bader charges", "method": {"name": "r²SCAN+rVV10, with Bader's analysis of the density", "program": "our DFT code", "known_error": "In our tests on over 100 crystals, our DFT code's and VASP's mean charges of an element differed by 0.01 e in the median, and by about 0.3 e at most, in perchlorates, where our DFT code's match a calculation with all the electrons."}, "notes": ["A Bader charge is not an oxidation state: in a salt it's usually smaller, and in an alloy it also counts how the atoms share the space.", "Our own script averages the atoms' charges, and gives any maximum of the density on a bond between two like atoms of a non-metal or metalloid to those atoms.", "The values leave out spin–orbit coupling.", "The remaining notes are on the crystal's structure and ground state.", "The gap of a halide in r²SCAN+rVV10 is typically 25 to 35% too narrow, by our tests."], "values": {"mean_charges_e": {"Li": 0.9, "Tl": 0.79, "Sc": 2.03, "Cl": -0.74}, "mean_basin_volumes_Å3": {"Li": 3.7, "Tl": 31.6, "Sc": 9.6, "Cl": 32.6}}, "structure": {"cell": {"a": 8.262, "b": 11.494, "c": 9.342, "beta": 109.88}, "sites": [["Li", "4e", 0, 0.3146, 0.25], ["Tl", "4e", 0, 0.6486, 0.25], ["Sc", "4a", 0, 0, 0], ["Cl", "4e", 0, 0.9253, 0.25], ["Cl", "8f", 0.1058, 0.1955, 0.1], ["Cl", "8f", 0.1983, 0.4319, 0.444]], "relaxed_in": "r²SCAN+rVV10", "starting_structure": "a calculated one from the Alexandria database"}, "ground_state": {"method": "r²SCAN+rVV10", "program": "our DFT code", "energy_above_hull_meV_per_atom": 35, "magnetic_order": "none"}, "run_times": {"this_property": ["Our DFT code, r²SCAN+rVV10 single point with Bader charges (16 atoms, 100 k-points): 15 s on 16 vCPUs (Intel Xeon)."]}}